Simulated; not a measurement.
{"subject": "A step of wet etching: the Si–O bond of Si(OH)₃–OGe(OH)₃, attacked in water by H₃O⁺ (hydrolysis), with 3 further water molecules", "context": "The cluster is a free molecule that stands for one site of SiGe's oxide, with no lattice to hold it. The etchant is met in acid baths. Clusters and etchants are crossed systematically, so this needn't be a workable etch, and one step's rate isn't a film's etch rate.", "cluster_smiles": "[OH][Ge]([OH])([OH])[O:2][Si:1](O)(O)O", "etchant_smiles": "[OH3+:3]", "numbered_atoms": "1 is the centre, 2 leaves it, and 3 or an atom like it attacks. Protons on N, O, S and halogens are free to move, so the names are of the starting forms.", "total_charge": 1, "method": {"search": "A learned potential (OrbMol-v2), with a correction for the solvent that we fitted to DFT, searched at random for the complexes, intermediates and saddles, with protons passing directly or by way of the other molecules. It kept only paths on which the named etchant breaks the named bond, though a water may bind the centre too, and which leave the cluster's other bonds whole. So an attack by another of the molecules, on another bond or on a capping group may be faster. Most of that search ran on a quicker network that we taught to copy the potential, which then refined the lowest. All structures are closed shells, so no path by way of radicals, or of the solid's own electrons and holes, was searched.", "structures_and_vibrations": "B3LYP-D4 in PySCF, in a C-PCM continuum of water with SMD's radii (but at least 2 Å for metals), then converged the lowest candidates, followed each saddle downhill to both its ends by relaxations in short steps, and gave the vibrations, by differences of its forces. Its basis is def2-SVP on H to F, and def2-TZVP on heavier atoms without the main groups' f functions, with diffuse functions on N, chalcogens and halogens. Every structure, vibration and energy here is from DFT or beyond. ", "energies": "Final energies are single points by PySCF, in the def2-TZVPD basis with density fitting, in SMD's continuum of water at 25 °C, with SMD18's radii for Br and I and at least 2 Å for each metal. Elements past Kr have def2's scalar-relativistic core potentials, and there is no other relativity, no spin–orbit coupling and no counterpoise correction. The second continuum is C-PCM, with 1.2 times the van der Waals radii (1.32 Å for H, and at least 2.4 Å for metals) and no surface tensions. The values in a vacuum are on the same structures. There most ions with two or more negative charges don't bind their last electrons, which only the basis holds in. CCSD(T) is a composite estimate of its basis limit in a vacuum, with ωB97M-V's solvation energy added: Hartree–Fock in quadruple zeta, MP2's correlation extrapolated from triple and quadruple zeta (both by PySCF), and Psi4's DLPNO-CCSD(T) less its local MP2 in triple zeta, with its normal cut-offs, but for a tight one on pairs and looser ones on triples. The bases are jun-cc-pV(n+d)Z for H, B to F and Al to Cl, cc-pwCVnZ for the d block, and aug-cc-pwCVnZ less its highest diffuse shell for the heavier p block, with core potentials from Cu on. The d block's outer cores and the heavier p block's d shells are correlated, and other cores are frozen. On 14 small reactions of ours, the local approximation was 0.014 eV (0.6% of their mean size) from canonical CCSD(T) on average, and at most 0.04 eV (3%), and bound every complex a little too weakly.", "charges_and_bond_orders": "Charges, Wiberg's bond orders (both in intrinsic atomic orbitals) and frontier levels are ωB97M-V's in SMD. Atoms are numbered by their lines in that point's own structure, and angles are in degrees.", "free_energies": "A free energy adds to each method's energy the zero-point and thermal terms of a rigid rotor and harmonic oscillator, with Grimme's free-rotor entropy for soft modes, at 1 mol/L. Each state is the lowest arrangement that was found for it, with no symmetry number or entropy of conformers, so values are for one bond. Changes of conformer and of hydrogen bonds, the moves of protons away from an intermediate's centre or within the reactants' and products' complexes, and a metal's uptake of water are all taken to be fast.", "barriers_and_rates": "The barrier is the largest rise in free energy along the path, from the separate reactants, their complex, or any intermediate that is reached before that rise's top. B3LYP-D4, with estimated thermal terms, judges which minima off the path are so reached. But where such a minimum seemed deep enough to raise the barrier, and its way in lay within about 30 kJ/mol of that top, ωB97M-V at 25 °C settles it for all methods. Every method's barrier is along the path that is lowest by ωB97M-V, which needn't be its own lowest. Rates are Eyring's, with no tunnelling or recrossing. The continuum is that of pure water at 25 °C at every temperature, which is a rough stand-in for a hot or concentrated bath, and its own entropy is counted in the energy. Bringing molecules together costs a gas's entropy here, so a barrier from the separate reactants probably grows too fast with temperature, by roughly 15 kJ/mol in 100 K, and these rates give no reliable activation energy."}, "known_errors": "These calculations missed their check against measurements, in every method. On 31 measured rates of molecules in water, ωB97M-V's barriers are 13 kJ/mol (17%) off on average, which is over a hundredfold in rate. It orders 49 of 53 clearly different pairs of molecules' rates rightly, but its differences are about as far off as the measured ones are large. Against 19 etch rates of Si, Ge and their compounds, each taken as one site's barrier, it's 27 kJ/mol (30%) off, and orders only 16 of 21 clear pairs rightly, so it doesn't predict selectivities. Its 22 activation energies are 30 kJ/mol (51%) too low on average. No molecule tested an oxidation, fluoride's attack on Si, or any bond of Si or Ge but Si–O, and nothing tested HfO₂, ZrO₂, a low-k film or any III–V compound but AlN. For Si–O bonds, ωB97M-V's barriers are 13 kJ/mol (19%) too high on average for four methylsiloxanes with H₃O⁺ and OH⁻, but 30 (30%) too low against six etch rates of silica. H₃O⁺ has to stay beside the bond, and one of its own few waters attacks, so its barrier is probably higher than in a bath. Water's own path also runs in such a bath, so a barrier above water's doesn't mean that this etchant slows the step. In our own tests, three new searches in place of the one, with an earlier and less thorough way of following them up, moved 102 barriers by 4 kJ/mol (6%) on average, 13 of them by over 10, and by at most 26. Converging and vibrating the structures again in a triple-zeta basis on every atom moved 21 smaller cases' barriers by 1.2 kJ/mol (1.4%) on average, and by at most 4. The forces leave out the grid's response. Adding it, on a finer grid, moved 34 structures' free energies by 0.3 kJ/mol on average (0.4% of a typical barrier), and by at most 3.", "separate_reactants": {"about": "The zero of every level is the cluster alone at 1 mol/L, and the etchant together with its waters at 1 mol/L, each in the continuum.", "cluster": {"centre": "Si2", "centre's_charge": 1.96, "centre's_neighbours": [{"atoms": "Si2–O5", "group": "O(Ge), which leaves", "length_ang": 1.628, "bond_order": 0.73, "charge": -0.99, "hydrogen_bonds_accepted": 0}, {"atoms": "Si2–O1", "group": "OH", "length_ang": 1.63, "bond_order": 0.76, "charge": -0.91, "hydrogen_bonds_accepted": 0, "angle_from_the_leaving_atom": 112}, {"atoms": "Si2–O3", "group": "OH", "length_ang": 1.63, "bond_order": 0.76, "charge": -0.91, "hydrogen_bonds_accepted": 0, "angle_from_the_leaving_atom": 112}, {"atoms": "Si2–O4", "group": "OH", "length_ang": 1.644, "bond_order": 0.72, "charge": -0.9, "hydrogen_bonds_accepted": 1, "angle_from_the_leaving_atom": 104}], "highest_filled_eV": -11.468, "lowest_empty_eV": 0.37}, "etchant_with_its_waters": {"molecules": "H₃O⁺ + 3 H₂O", "highest_filled_eV": -12.24, "imaginary_modes_counted_as_real_per_cm": ["30i"]}}, "mechanism": "associative: the centre takes a new group, and the bond breaks afterwards", "lowest_path_found": [{"point": "the reactants' complex", "molecules": "GeSiH₆O₇ + H₃O⁺ + 3 H₂O", "energy_without_thermal_terms_by_ωB97M-V_kJ_per_mol": -58.9, "centre": "Si6", "centre's_charge": 1.96, "centre's_neighbours": [{"atoms": "Si6–O5", "group": "O(Ge), which leaves", "length_ang": 1.623, "bond_order": 0.74, "charge": -0.98, "hydrogen_bonds_accepted": 0}, {"atoms": "Si6–O7", "group": "OH", "length_ang": 1.632, "bond_order": 0.74, "charge": -0.9, "hydrogen_bonds_accepted": 1, "angle_from_the_leaving_atom": 112}, {"atoms": "Si6–O8", "group": "OH", "length_ang": 1.645, "bond_order": 0.72, "charge": -0.89, "hydrogen_bonds_accepted": 1, "angle_from_the_leaving_atom": 106}, {"atoms": "Si6–O9", "group": "OH", "length_ang": 1.631, "bond_order": 0.77, "charge": -0.91, "hydrogen_bonds_accepted": 0, "angle_from_the_leaving_atom": 111}]}, {"point": "saddle 1", "what": "Between the two ends of its descents, Si6–O10 forms and H20 moves from O12 to O5.", "unstable_mode_per_cm": "386i", "that_mode_mostly_changes": ["O12–H20", "O5–H20"], "free_energy_at_25_C_kJ_per_mol": {"ωB97M-V": 77.4, "PBE0-D3(BJ)": 79.5, "r²SCAN-D4": 72.6, "LC-ωPBE-D3(BJ)": 82.3, "ωB97M-V in C-PCM": 82.7}, "energy_without_thermal_terms_by_ωB97M-V_kJ_per_mol": -0.4, "centre": "Si6", "centre's_charge": 1.89, "centre's_neighbours": [{"atoms": "Si6–O5", "group": "OH(Ge), which leaves", "length_ang": 1.793, "bond_order": 0.49, "charge": -0.85, "hydrogen_bonds_accepted": 0}, {"atoms": "Si6–O7", "group": "OH", "length_ang": 1.648, "bond_order": 0.74, "charge": -0.91, "hydrogen_bonds_accepted": 0, "angle_from_the_leaving_atom": 95}, {"atoms": "Si6–O8", "group": "OH", "length_ang": 1.65, "bond_order": 0.72, "charge": -0.9, "hydrogen_bonds_accepted": 0, "angle_from_the_leaving_atom": 90}, {"atoms": "Si6–O9", "group": "OH", "length_ang": 1.638, "bond_order": 0.76, "charge": -0.93, "hydrogen_bonds_accepted": 0, "angle_from_the_leaving_atom": 97}, {"atoms": "Si6–O10", "group": "OH₂", "length_ang": 2.016, "bond_order": 0.32, "charge": -0.68, "hydrogen_bonds_accepted": 0, "angle_from_the_leaving_atom": 178}], "other_changing_bonds": [{"atoms": "O5–H20", "length_ang": 1.156, "bond_order": 0.47}, {"atoms": "O12–H20", "length_ang": 1.271, "bond_order": 0.36}]}, {"point": "intermediate 1", "what": "an adduct", "molecules": "GeSiH₉O₈⁺ + 3 H₂O", "free_energy_at_25_C_kJ_per_mol": {"ωB97M-V": 76.2, "PBE0-D3(BJ)": 79.8, "r²SCAN-D4": 72.9, "LC-ωPBE-D3(BJ)": 82.2, "ωB97M-V in C-PCM": 78.9}, "energy_without_thermal_terms_by_ωB97M-V_kJ_per_mol": -4.0, "centre": "Si6", "centre's_charge": 1.9, "centre's_neighbours": [{"atoms": "Si6–O5", "group": "OH(Ge), which leaves", "length_ang": 1.782, "bond_order": 0.48, "charge": -0.83, "hydrogen_bonds_accepted": 0}, {"atoms": "Si6–O7", "group": "OH", "length_ang": 1.653, "bond_order": 0.72, "charge": -0.89, "hydrogen_bonds_accepted": 0, "angle_from_the_leaving_atom": 89}, {"atoms": "Si6–O8", "group": "OH", "length_ang": 1.641, "bond_order": 0.75, "charge": -0.91, "hydrogen_bonds_accepted": 0, "angle_from_the_leaving_atom": 92}, {"atoms": "Si6–O9", "group": "OH", "length_ang": 1.635, "bond_order": 0.77, "charge": -0.93, "hydrogen_bonds_accepted": 0, "angle_from_the_leaving_atom": 98}, {"atoms": "Si6–O11", "group": "OH₂", "length_ang": 2.042, "bond_order": 0.32, "charge": -0.68, "hydrogen_bonds_accepted": 0, "angle_from_the_leaving_atom": 178}]}, {"point": "saddle 2", "what": "Between the two ends of its descents, H23 moves from O11 to O10.", "unstable_mode_per_cm": "494i", "that_mode_mostly_changes": ["O11–H23", "O10–H23"], "free_energy_at_25_C_kJ_per_mol": {"ωB97M-V": 73.6, "PBE0-D3(BJ)": 72.7, "r²SCAN-D4": 66.5, "LC-ωPBE-D3(BJ)": 72.5, "ωB97M-V in C-PCM": 72.0}, "energy_without_thermal_terms_by_ωB97M-V_kJ_per_mol": 9.6, "note": "By ωB97M-V, with the thermal terms, it lies under a neighbouring minimum, and so is no barrier from that side.", "centre": "Si6", "centre's_charge": 1.9, "centre's_neighbours": [{"atoms": "Si6–O5", "group": "OH(Ge), which leaves", "length_ang": 1.925, "bond_order": 0.38, "charge": -0.81, "hydrogen_bonds_accepted": 0}, {"atoms": "Si6–O7", "group": "OH", "length_ang": 1.651, "bond_order": 0.74, "charge": -0.91, "hydrogen_bonds_accepted": 0, "angle_from_the_leaving_atom": 90}, {"atoms": "Si6–O8", "group": "OH", "length_ang": 1.667, "bond_order": 0.68, "charge": -0.88, "hydrogen_bonds_accepted": 0, "angle_from_the_leaving_atom": 82}, {"atoms": "Si6–O9", "group": "OH", "length_ang": 1.663, "bond_order": 0.7, "charge": -0.88, "hydrogen_bonds_accepted": 1, "angle_from_the_leaving_atom": 90}, {"atoms": "Si6–O11", "group": "OH", "length_ang": 1.768, "bond_order": 0.52, "charge": -0.78, "hydrogen_bonds_accepted": 1, "angle_from_the_leaving_atom": 178}], "other_changing_bonds": [{"atoms": "O10–H23", "length_ang": 1.194, "bond_order": 0.43}, {"atoms": "O11–H23", "length_ang": 1.218, "bond_order": 0.4}], "other_imaginary_modes_counted_as_real_per_cm": ["97i"]}, {"point": "intermediate 2", "what": "an adduct", "molecules": "GeSiH₈O₈ + H₃O⁺ + 2 H₂O", "free_energy_at_25_C_kJ_per_mol": {"ωB97M-V": 83.0, "PBE0-D3(BJ)": 85.5, "r²SCAN-D4": 79.5, "LC-ωPBE-D3(BJ)": 88.0, "ωB97M-V in C-PCM": 92.3}, "energy_without_thermal_terms_by_ωB97M-V_kJ_per_mol": -5.4, "centre": "Si6", "centre's_charge": 1.89, "centre's_neighbours": [{"atoms": "Si6–O5", "group": "OH(Ge), which leaves", "length_ang": 1.954, "bond_order": 0.34, "charge": -0.8, "hydrogen_bonds_accepted": 0}, {"atoms": "Si6–O7", "group": "OH", "length_ang": 1.704, "bond_order": 0.66, "charge": -0.94, "hydrogen_bonds_accepted": 0, "angle_from_the_leaving_atom": 178}, {"atoms": "Si6–O8", "group": "OH", "length_ang": 1.677, "bond_order": 0.68, "charge": -0.89, "hydrogen_bonds_accepted": 0, "angle_from_the_leaving_atom": 80}, {"atoms": "Si6–O9", "group": "OH", "length_ang": 1.659, "bond_order": 0.72, "charge": -0.92, "hydrogen_bonds_accepted": 0, "angle_from_the_leaving_atom": 85}, {"atoms": "Si6–O11", "group": "OH", "length_ang": 1.695, "bond_order": 0.64, "charge": -0.85, "hydrogen_bonds_accepted": 1, "angle_from_the_leaving_atom": 84}]}, {"point": "saddle 3", "what": "Between the two ends of its descents, Si6–O5 breaks.", "unstable_mode_per_cm": "122i", "that_mode_mostly_changes": ["O5–Si6"], "free_energy_at_25_C_kJ_per_mol": {"ωB97M-V": 81.0, "PBE0-D3(BJ)": 83.2, "r²SCAN-D4": 78.5, "LC-ωPBE-D3(BJ)": 86.2, "ωB97M-V in C-PCM": 83.6}, "energy_without_thermal_terms_by_ωB97M-V_kJ_per_mol": 2.6, "note": "By ωB97M-V, with the thermal terms, it lies under a neighbouring minimum, and so is no barrier from that side.", "centre": "Si6", "centre's_charge": 1.92, "centre's_neighbours": [{"atoms": "Si6–O5", "group": "OH(Ge), which leaves", "length_ang": 2.24, "bond_order": 0.21, "charge": -0.81, "hydrogen_bonds_accepted": 0}, {"atoms": "Si6–O7", "group": "OH", "length_ang": 1.676, "bond_order": 0.7, "charge": -0.93, "hydrogen_bonds_accepted": 0, "angle_from_the_leaving_atom": 178}, {"atoms": "Si6–O8", "group": "OH", "length_ang": 1.656, "bond_order": 0.71, "charge": -0.89, "hydrogen_bonds_accepted": 0, "angle_from_the_leaving_atom": 77}, {"atoms": "Si6–O9", "group": "OH", "length_ang": 1.646, "bond_order": 0.74, "charge": -0.91, "hydrogen_bonds_accepted": 0, "angle_from_the_leaving_atom": 80}, {"atoms": "Si6–O11", "group": "OH", "length_ang": 1.674, "bond_order": 0.67, "charge": -0.86, "hydrogen_bonds_accepted": 1, "angle_from_the_leaving_atom": 80}]}, {"point": "the products' complex", "molecules": "GeH₄O₄ + SiH₄O₄ + H₃O⁺ + 2 H₂O", "energy_without_thermal_terms_by_ωB97M-V_kJ_per_mol": -38.3, "centre": "Si6", "centre's_charge": 1.96, "centre's_neighbours": [{"atoms": "Si6–O5", "group": "OH(Ge), which leaves", "length_ang": 3.627, "bond_order": 0, "charge": -0.83, "hydrogen_bonds_accepted": 1}, {"atoms": "Si6–O7", "group": "OH", "length_ang": 1.651, "bond_order": 0.69, "charge": -0.87, "hydrogen_bonds_accepted": 1}, {"atoms": "Si6–O8", "group": "OH", "length_ang": 1.628, "bond_order": 0.77, "charge": -0.91, "hydrogen_bonds_accepted": 0}, {"atoms": "Si6–O9", "group": "OH", "length_ang": 1.635, "bond_order": 0.73, "charge": -0.9, "hydrogen_bonds_accepted": 1}, {"atoms": "Si6–O12", "group": "OH", "length_ang": 1.623, "bond_order": 0.78, "charge": -0.93, "hydrogen_bonds_accepted": 0}]}], "barrier": {"range_over_the_methods_kJ_per_mol": 12.8, "that_range_as_percent_of_ωB97M-V's_barrier": 15, "by_ωB97M-V_it_runs": "from the separate reactants to intermediate 2", "its_parts_by_ωB97M-V_kJ_per_mol": {"energy_in_a_vacuum": -39.1, "the_continuum": 33.7, "zero_point_energy": 21.5, "thermal_enthalpy": -8.4, "minus_T_times_entropy": 75.3}, "the_same_rise_by_the_structures'_B3LYP-D4_kJ_per_mol": 85.7}, "rates": [{"celsius": 25, "barrier_by_ωB97M-V_kJ_per_mol": 83.0, "log10_of_the_rate_per_second_with_1_mol_per_L_of_etchant": {"ωB97M-V": -1.8, "PBE0-D3(BJ)": -2.2, "r²SCAN-D4": -1.1, "LC-ωPBE-D3(BJ)": -2.6, "ωB97M-V in C-PCM": -3.4}, "log10_of_the_dilute_rate_constant_from_the_separate_reactants_by_ωB97M-V_L_per_mol_s": -1.8}, {"celsius": 80, "barrier_by_ωB97M-V_kJ_per_mol": 96.1, "log10_of_the_rate_per_second_with_1_mol_per_L_of_etchant": {"ωB97M-V": -1.4, "PBE0-D3(BJ)": -1.7, "r²SCAN-D4": -0.8, "LC-ωPBE-D3(BJ)": -2.1, "ωB97M-V in C-PCM": -2.7}}, {"celsius": 160, "barrier_by_ωB97M-V_kJ_per_mol": 115.0, "log10_of_the_rate_per_second_with_1_mol_per_L_of_etchant": {"ωB97M-V": -0.9, "PBE0-D3(BJ)": -1.2, "r²SCAN-D4": -0.5, "LC-ωPBE-D3(BJ)": -1.5, "ωB97M-V in C-PCM": -2.0}}], "net_reaction": {"about": "That bond's reaction with the neutral reagent, between separate molecules in the continuum with no explicit water, each at 1 mol/L but for water, which is pure. Against eight measured equilibria, ωB97M-V's net reactions are 28 kJ/mol (109%) too favourable for the four in which HF replaces a borate's OH, and 6 (47%) off on average for the rest.", "smiles": "O + O[Si](O)(O)[O][Ge]([OH])([OH])[OH] >> O[Si](O)(O)O + [OH][Ge]([OH])([OH])[OH]", "free_energy_at_25_C_kJ_per_mol": {"ωB97M-V": -4.6, "PBE0-D3(BJ)": -4.3, "r²SCAN-D4": -5.4, "LC-ωPBE-D3(BJ)": -3.3, "CCSD(T)": -4.2, "ωB97M-V in C-PCM": 0.0}, "energy_without_thermal_terms_by_ωB97M-V_kJ_per_mol": 15.2}, "other_saddles_or_held_points": {"about": "These are the structures' own B3LYP-D4 energies, with no thermal terms, above the reactants' complex. None is on the paths above.", "list": [{"between": ["the reactants' complex", "an adduct"], "is_a_saddle": true, "energy_kJ_per_mol": 70.7, "changing_bonds_ang": ["Si–O 2.28"]}, {"between": ["an adduct", "an adduct"], "is_a_saddle": true, "energy_kJ_per_mol": 100.9, "changing_bonds_ang": ["O–H 1.19", "O–H 1.23"]}, {"between": ["intermediate 1", "an adduct"], "is_a_saddle": true, "energy_kJ_per_mol": 105.1, "changing_bonds_ang": ["O–H 1.18", "O–H 1.24"]}]}, "starts_in_the_search": 8754, "series": ["Si(OH)₃ bound to a glass's dopant through O, in which what changes is the group that leaves", "Si(OH)₃–OGe(OH)₃ with each etchant"], "structures_ang": {"the separate cluster": ["O -1.145 -2.128 1.413", "Si -1.057 -1.070 0.176", "O -1.790 -1.889 -1.027", "O -1.764 0.378 0.505", "O 0.479 -0.674 -0.190", "Ge 1.446 0.813 -0.302", "O 2.186 0.956 -1.899", "O 0.400 2.188 0.100", "O 2.875 0.705 0.730", "H -0.761 -1.883 2.269", "H -1.854 -1.479 -1.903", "H -2.700 0.430 0.749", "H 1.532 1.091 -2.604", "H -0.502 1.864 0.307", "H 2.654 0.698 1.676"], "the reactants' complex": ["O -0.966 1.506 0.919", "Ge -1.938 0.831 -0.419", "O -2.835 2.052 -1.321", "O -3.029 -0.375 0.255", "O -0.851 0.136 -1.630", "Si 0.585 -0.610 -1.764", "O 1.764 0.200 -0.978", "O 0.399 -2.100 -1.091", "O 1.040 -0.715 -3.327", "O 1.212 2.722 -0.191", "O 0.021 -0.420 2.393", "O 2.403 -0.680 1.555", "O -1.224 -2.298 1.127", "H -0.205 2.049 0.583", "H -3.484 2.527 -0.774", "H -2.523 -1.140 0.622", "H 1.628 1.160 -0.763", "H 1.117 -2.748 -1.159", "H 0.493 -1.221 -3.946", "H -0.656 -2.412 0.328", "H 1.865 3.147 0.389", "H 1.016 3.376 -0.882", "H -0.467 -1.222 1.994", "H -0.348 0.381 1.892", "H 2.307 -0.375 0.621", "H 3.041 -0.076 1.966", "H 1.016 -0.512 2.106", "H -1.382 -3.181 1.495"], "saddle 1": ["O 2.367 0.463 -0.675", "Ge 1.619 -1.096 -0.277", "O 2.068 -2.290 -1.491", "O 2.153 -1.604 1.317", "O -0.181 -0.858 -0.195", "Si -1.176 0.080 -1.354", "O -2.418 -1.003 -1.389", "O 0.032 -0.002 -2.474", "O -1.343 1.430 -0.440", "O -2.273 1.088 -2.713", "O 0.829 2.059 1.147", "O -1.082 -1.249 2.023", "O 0.913 0.125 3.059", "H 2.072 0.774 -1.549", "H 1.686 -3.168 -1.319", "H 1.805 -1.013 2.031", "H -2.258 -1.843 -0.933", "H -0.078 0.489 -3.301", "H -0.618 1.639 0.197", "H -0.641 -1.052 0.846", "H -2.666 1.914 -2.381", "H -2.987 0.593 -3.151", "H 0.985 3.006 1.288", "H 1.533 1.756 0.535", "H -0.445 -0.727 2.591", "H -1.955 -0.837 2.129", "H 0.914 0.952 2.515", "H 1.144 0.373 3.966"], "intermediate 1": ["O -1.055 -2.099 0.593", "Ge 0.313 -1.821 -0.509", "O 1.771 -2.434 0.241", "O 0.204 -2.592 -2.085", "O 0.513 -0.013 -0.668", "Si -0.799 1.111 -1.106", "O -1.639 -0.165 -1.737", "O 0.193 1.997 -2.067", "O -1.156 1.651 0.395", "O -0.484 -0.060 2.458", "O -2.300 2.374 -1.673", "O 2.556 0.923 0.309", "O 2.172 -0.744 2.365", "H -1.913 -1.910 0.174", "H 1.992 -1.928 1.066", "H -0.537 -2.233 -2.604", "H -2.567 -0.057 -1.988", "H -0.134 2.847 -2.395", "H -0.865 1.098 1.161", "H 1.243 -0.487 2.588", "H -0.992 0.050 3.277", "H -0.846 -0.860 2.020", "H -3.069 2.417 -1.080", "H -2.646 2.338 -2.582", "H 1.445 0.406 -0.274", "H 3.345 0.716 -0.218", "H 2.624 0.380 1.139", "H 2.632 -0.904 3.202"], "saddle 2": ["O 0.504 0.961 3.965", "Ge 1.029 0.254 2.434", "O 2.685 0.851 2.304", "O 0.794 -1.496 2.538", "O -0.018 0.949 1.123", "Si 0.259 0.503 -0.729", "O 0.470 2.101 -1.090", "O 1.511 -0.391 -0.086", "O -1.254 -0.183 -0.779", "O 0.265 -2.162 -3.336", "O 0.549 0.045 -2.411", "O -1.878 2.582 1.765", "O -1.997 -2.483 -2.119", "H -0.354 0.623 4.267", "H 3.059 0.634 1.433", "H 0.977 -1.917 1.680", "H 0.495 2.716 -0.344", "H 2.070 -0.905 -0.686", "H -1.734 -0.193 0.063", "H -1.857 -1.639 -1.629", "H -0.631 -2.429 -2.937", "H 0.929 -2.782 -2.989", "H 0.453 -1.076 -2.878", "H 1.210 0.562 -2.896", "H -2.479 2.215 2.434", "H -1.524 3.394 2.164", "H -2.777 -2.335 -2.676", "H -0.755 1.602 1.413"], "intermediate 2": ["O 1.081 2.426 1.291", "Ge 1.047 0.676 1.468", "O 2.589 0.251 2.198", "O -0.411 0.297 2.439", "O 0.827 -0.027 -0.186", "Si 0.356 -1.901 -0.470", "O -0.008 -3.551 -0.693", "O 0.835 -1.962 1.136", "O 1.458 -1.828 -1.708", "O -2.274 0.618 0.550", "O -1.197 -1.290 -0.769", "O 0.452 1.641 -2.192", "O -1.208 2.766 -0.349", "H 0.285 2.741 0.804", "H 2.700 -0.714 2.241", "H -0.439 -0.652 2.655", "H -0.646 -3.946 -0.083", "H 0.828 -2.829 1.566", "H 1.531 -2.658 -2.202", "H -1.760 0.526 1.407", "H 0.718 0.617 -0.951", "H -1.889 -0.138 -0.037", "H -1.942 1.507 0.149", "H -1.834 -1.961 -1.057", "H 1.240 2.128 -2.484", "H 0.102 1.208 -2.988", "H -1.740 3.543 -0.580", "H -0.700 2.511 -1.156"], "saddle 3": ["O 1.827 2.322 1.402", "Ge 1.242 0.654 1.479", "O 2.562 -0.201 2.275", "O -0.314 0.558 2.367", "O 0.887 0.007 -0.134", "Si 0.307 -2.124 -0.508", "O -0.073 -3.730 -0.797", "O 0.718 -2.112 1.095", "O 1.493 -1.946 -1.636", "O -2.221 0.508 0.590", "O -1.147 -1.362 -0.840", "O 0.428 1.843 -2.025", "O -1.791 2.671 -0.647", "H 1.146 2.940 1.088", "H 2.412 -1.160 2.190", "H -0.357 1.142 3.143", "H -0.761 -4.142 -0.254", "H 0.709 -2.973 1.540", "H 1.641 -2.738 -2.175", "H -1.588 0.562 1.375", "H 0.739 0.687 -0.848", "H -1.835 -0.229 0.003", "H -2.100 1.402 0.067", "H -1.820 -1.946 -1.227", "H 1.154 2.477 -2.149", "H 0.265 1.464 -2.904", "H -2.505 2.957 -1.238", "H -1.019 2.466 -1.230"], "the products' complex": ["O -1.067 -1.562 -1.540", "Ge -0.733 0.077 -2.175", "O 0.808 0.738 -1.622", "O -0.740 -0.089 -3.931", "O -1.981 1.145 -1.494", "Si -0.691 1.541 1.873", "O -1.400 0.101 2.260", "O -0.465 2.338 3.274", "O 0.682 1.131 1.085", "O -0.559 -2.026 0.975", "O 2.803 -1.187 -1.270", "O -1.585 2.461 0.878", "O 1.872 -1.309 1.226", "H -0.723 -2.275 -2.107", "H 0.777 0.977 -0.660", "H -0.484 0.728 -4.392", "H -2.198 0.074 2.810", "H -0.181 3.265 3.264", "H 1.183 0.310 1.319", "H 0.453 -1.853 1.083", "H -0.997 -1.274 1.486", "H -0.776 -1.879 -0.006", "H 2.177 -0.474 -1.531", "H 3.688 -0.810 -1.395", "H -2.889 0.819 -1.619", "H -1.776 2.079 -0.012", "H 2.459 -1.720 1.879", "H 2.342 -1.327 0.343"]}, "run_times": ["search by a learned potential (OrbMol-v2) plus a model of solvation (28 atoms): 882 s on 32 vCPUs (AMD EPYC).", "convergence of saddles, with the descents to their ends, by B3LYP-D4 in C-PCM water, in PySCF, 9 runs (28 atoms): 372 to 2,443 s each on 16 vCPUs (AMD EPYC, Intel Xeon).", "relaxation of the lowest candidates by B3LYP-D4 in C-PCM water, in PySCF, 4 runs (28 atoms): 347 to 812 s each on 16 vCPUs (AMD EPYC, Intel Xeon).", "vibrations by B3LYP-D4 in C-PCM water, in PySCF, 7 runs (28 atoms): 633 to 865 s each on 32 vCPUs (AMD EPYC, Intel Xeon).", "search by a learned potential (OrbMol-v2) plus a model of solvation, 2 runs (13 to 15 atoms): 124 to 310 s each on 16 vCPUs (AMD EPYC).", "relaxation of the lowest candidates by B3LYP-D4 in C-PCM water, in PySCF (15 atoms): 271 s on 8 vCPUs (AMD EPYC).", "vibrations by B3LYP-D4 in C-PCM water, in PySCF (15 atoms): 193 s on 16 vCPUs (AMD EPYC).", "relaxation of the lowest candidates by B3LYP-D4 in C-PCM water, in PySCF, 4 runs (3 to 13 atoms): 17 to 107 s each on 4 vCPUs (AMD EPYC, Intel Xeon).", "vibrations by B3LYP-D4 in C-PCM water, in PySCF, 4 runs (3 to 13 atoms): 7 to 149 s each on 4 vCPUs (AMD EPYC, Intel Xeon).", "search by a learned potential (OrbMol-v2) plus a model of solvation, 3 runs (3 to 9 atoms): 10 to 208 s each on 4 vCPUs (AMD EPYC, Intel Xeon).", "def2-TZVPD single points in PySCF, in four functionals in SMD water, and in ωB97M-V also in C-PCM and a vacuum, 7 runs (28 atoms): 631 to 941 s each on 8 vCPUs (AMD EPYC, Intel Xeon).", "def2-TZVPD single points in PySCF, in four functionals in SMD water, and in ωB97M-V also in C-PCM and a vacuum, 5 runs (3 to 15 atoms): 18 to 352 s each on 4 vCPUs (AMD EPYC, Intel Xeon)."]}